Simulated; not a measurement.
{"formula": "K2Sn3I8", "space_group": "C2/m", "property": "relaxed structure and formation energy", "method": {"name": "r²SCAN+rVV10", "program": "our DFT code"}, "notes": ["A learned potential took the relaxation's first steps, and DFT finished it. No distortion of lower symmetry was looked for, except any that an order of spins or orbitals brings, so the crystal may be unstable against one.", "The values with spin–orbit coupling rest on a further run, with no atom moved. All the others leave it out. In our tests on six compounds, our DFT code and VASP differed by 0.01 eV per atom on average in the coupling's effect on the formation energy.", "The hull is built from a list of measured and predicted phases of these elements, in the same method. Most of those were relaxed by a learned potential and then loosely by DFT, which in a few left the potential's cell as it was.", "A label such as Sn1 counts that element's sites, in the structure's order.", "The formation energy is relative to bcc K, grey Sn and solid I₂.", "Our list of phases has no other structure of this formula, so none was compared.", "The gap of a halide in r²SCAN+rVV10 is typically 25 to 35% too narrow, by our tests.", "With spin–orbit coupling a gap in r²SCAN+rVV10 is usually too narrow, so it needn't be nearer the real one than the gap without."], "values": {"formation_energy_eV_per_atom": -0.856, "energy_above_hull_meV_per_atom": 31, "cohesive_energy_eV_per_atom": 2.69, "band_gap_eV": 2.48, "gap_is_direct": false, "least_direct_gap_eV": 2.66, "density_g_per_cm3": 4.13, "volume_Å3_per_atom": 44.81, "magnetic_order": "none", "formation_energy_with_spin_orbit_eV_per_atom": -0.837, "band_gap_with_spin_orbit_eV": 2.33, "least_direct_gap_with_spin_orbit_eV": 2.49, "dimensions_of_bonding": 3, "is_polar": false, "nearest_neighbours_Å": {"Sn–I": 3.08, "K–I": 3.48}, "neighbours": {"K": "6 I at 3.48 to 3.55 Å [KI₆ trigonal prism]", "Sn1": "6 I (4 at 3.16 and 2 at 3.19 Å) [SnI₆ octahedron]", "Sn2": "6 I (2 at 3.08, 2 at 3.17 and 2 at 3.32 Å) [SnI₆ octahedron, angles 88 to 94°]", "I1": "3 Sn (1 at 3.19 and 2 at 3.32 Å) and 1 K at 3.55 Å", "I2": "2 Sn at 3.08 Å (91° apart) and 1 K at 3.49 Å", "I3": "2 Sn at 3.16 and 3.17 Å and 2 K at 3.48 and 3.50 Å"}, "lowest_mixture_of_other_formulas": [{"formula": "KSnI3", "space_group": "Pnma", "share_of_atoms": 0.769, "formation_energy_eV_per_atom": -0.997, "structure_is_from": "the Materials Project"}, {"formula": "SnI2", "space_group": "P3m1", "share_of_atoms": 0.231, "formation_energy_eV_per_atom": -0.523, "structure_is_by_analogy": true}], "energy_above_that_mixture_meV_per_atom": 31}, "structure": {"cell": {"a": 17.09, "b": 9.011, "c": 7.916, "beta": 107.13}, "sites": [["K", "4i", 0.2554, 0, 0.8311], ["Sn", "2a", 0, 0, 0], ["Sn", "4h", 0, 0.2561, 0.5], ["I", "4i", 0.1174, 0, 0.3963], ["I", "4i", 0.3859, 0, 0.5656], ["I", "8j", 0.1099, 0.2477, 0.9001]], "relaxed_in": "r²SCAN+rVV10", "before_relaxation": {"source": "a calculated one from the Alexandria database", "space_group": "C2/m", "cell": {"a": 17.403, "b": 9.33, "c": 8.089, "beta": 107.74}, "sites": [["K", "4i", 0.2614, 0, 0.8362], ["Sn", "2a", 0, 0, 0], ["Sn", "4h", 0, 0.2569, 0.5], ["I", "4i", 0.1116, 0, 0.4011], ["I", "4i", 0.3865, 0, 0.5571], ["I", "8j", 0.1108, 0.2376, 0.8973]]}}, "notes_on_the_results": {"notes": ["Through its 6 I, each Sn shares edges with 4 Sn. That count leaves out K.", "No moments survive from a start with parallel spins.", "The band gap is indirect, from a point near k = (0.03, 0.54, 0.01) to the zone-boundary point k = (1, 0, 0). The least direct gap lies at the zone-boundary point k = (1, 0, 0). Here k is in the reciprocal axes of the conventional cell."], "on_the_method": {"known_error": "On compounds with a large volume per atom in our tests, it missed measured formation enthalpies by 0.06 eV per atom and volumes by 1.7% on average. Its competing phases and elements may have used any of our builds. Put on one zero, their energies agreed within 0.13 meV per atom in nine of ten, but about one magnetic run in fifty ended in another state."}}, "run_times": {"relaxation_and_ground_state": ["The learned potential PET-MAD, first guess at the structure, which DFT may not use (13 atoms): 16 s on 4 vCPUs (AMD EPYC).", "Our DFT code, r²SCAN+rVV10 single point (13 atoms, 24 k-points, spin-polarised): 9 s on 16 vCPUs (Intel Xeon).", "Our DFT code, r²SCAN+rVV10 single point (13 atoms, 15 k-points): 11 s on 4 vCPUs (Intel Xeon).", "Our DFT code, r²SCAN+rVV10 relaxation, 2 runs (13 atoms): 14 s (64 k-points, 2 steps) and 16 s (24 k-points, 8 steps) on 16 vCPUs (Intel Xeon).", "Our DFT code, r²SCAN+rVV10 single point with band energies, 3 runs (13 atoms, 24 k-points): from 4 s (bands at 15 k-points) to 18 s (bands at 60 k-points) on 16 vCPUs, summing to 28 s.", "Our DFT code, r²SCAN+rVV10+SOC single point with band energies, 2 runs (13 atoms, 15 k-points): 10 s (bands at 13 k-points) and 12 s (with a search for the band edges over many further k-points) on 16 vCPUs (AMD EPYC).", "Together these used 26 vCPU-minutes."]}}